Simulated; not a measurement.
{"formula": "Ni2FeGe", "space_group": "P2_1/m", "property": "orbital make-up of the electronic states", "method": {"name": "r²SCAN, with Löwdin's projections of the states", "program": "our DFT code", "known_error": "In our tests on 61 crystals, our DFT code and VASP agreed within 0.05 eV on a centre and 1 point on a share nine times in ten, but another choice of orbitals often changes a share by 10 to 60% of itself, and typically moves a centre by 0.1 eV, or by 0.3 for an early metal's d and 0.7 for a metal's p."}, "notes": ["Our DFT code projects the states on free atoms' orbitals, made orthogonal by Löwdin's method, and our own script averages over energy, so counts and shares are approximate.", "A shell's centre is the mean energy of the middle 80% of its filled states, over all its element's atoms, and its marks are the means around their 10% and 90% points. Its count includes its share of the bonds, so a formally empty shell has one too.", "Energies are from the Fermi level, and states are counted down to −12 eV, or −17 for Ge 4s and Ge 4p. A shell may have gaps between its marks, so its centre is a mean and needn't be a level. Weight in a distant band can pull a mark far out, and the centre too.", "Densities of states are of both spins, and are converged to about 5%, except beside narrow peaks and in dips. Those at the Fermi level are averaged over about 0.1 eV, so beside a steep edge they take in its tail.", "The rest of the states lies in shells that aren't named, such as most elements' outer s, or in no orbital, as between the atoms. Most metals' empty p shells aren't projected on, so their neighbours' counts and shares take in part of that weight.", "The remaining notes are on the crystal's structure and ground state.", "r²SCAN puts the magnetic metals Cr, Fe and Co too low in energy beside many of their compounds, so one that has been made can seem unstable, most of all where that element is among its competing phases.", "r²SCAN can give a metal moments that are too large, or that the real one lacks, and can choose the wrong order."], "structure": {"cell": {"a": 4.429, "b": 4.111, "c": 5.063, "beta": 90.5}, "sites": [["Ni", "2e", 0.1561, 0.25, 0.2376], ["Ni", "2e", 0.6669, 0.25, 0.5009], ["Fe", "2e", 0.6565, 0.25, 0.9982], ["Ge", "2e", 0.1684, 0.25, 0.7257]], "relaxed_in": "r²SCAN", "starting_structure": "a calculated one from the Alexandria database"}, "values": {"filled_shells": {"Ni 3d": {"electrons_per_atom": 8.9, "centre_eV": -2.15, "lower_mark_eV": -4.1, "upper_mark_eV": -0.8}, "Fe 3d": {"electrons_per_atom": 6.7, "centre_eV": -3.06, "lower_mark_eV": -5.1, "upper_mark_eV": -0.9}, "Ge 4s": {"electrons_per_atom": 1.5, "centre_eV": -10.12, "lower_mark_eV": -11.8, "upper_mark_eV": -4.6}, "Ge 4p": {"electrons_per_atom": 3.3, "centre_eV": -4.81, "lower_mark_eV": -7.1, "upper_mark_eV": -1.6}}, "states_at_the_fermi_level_per_eV_per_atom": 0.61, "mean_states_per_eV_per_atom_in_ranges_from_the_fermi_level": {"−1.5 to 0 eV": 1.26, "−0.3 to 0 eV": 0.66, "0 to 0.3 eV": 0.62, "0 to 1.5 eV": 0.64}, "shares_at_the_fermi_level_percent": {"Ni 3d": 49, "Fe 3d": 31, "Ge 4p": 10, "Ge 4s": 2, "the rest": 8}, "states_at_the_fermi_level_per_eV_per_atom_of_its_element": {"Ni 3d": 0.6, "Fe 3d": 0.77, "Ge 4s": 0.054, "Ge 4p": 0.24}}, "ground_state": {"method": "r²SCAN", "program": "our DFT code", "energy_above_hull_meV_per_atom": 67, "magnetic_order": "antiferromagnetic"}, "notes_on_the_results": {"notes": ["Within 1.5 eV of the Fermi level the density of states, per eV and atom and averaged over about 0.1 eV, is highest (2.02) at −1.20 eV. Within 1.5 eV of the Fermi level it is lowest (0.51) at +0.60 eV.", "The remaining notes are on the crystal's structure and ground state.", "Another structure of this formula, one built by analogy with a form of Co₂FeGe, in space group Fm-3m, lies 6 meV per atom below the crystal."]}, "run_times": {"this_property": ["Our DFT code, r²SCAN single point with density of states (16 atoms, 288 k-points, 1,680-point k-mesh for the density of states, spin-polarised): 7.3 min on 16 vCPUs (Intel Xeon)."]}}